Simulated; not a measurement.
{"formula": "Os", "space_group": "P6_3/mmc", "property": "sound speeds, the Debye temperature, and rough estimates of the thermal conductivity", "method": {"name": "Christoffel's equation for sound, starting from the crystal as relaxed in vdW-DF3-opt2", "program": "VASP 6.6.1", "run_in": "vdW-DF3-opt2", "by_quantity": ["Debye temperature, longitudinal speed of sound, transverse speed of sound: vdW-DF3-opt2, from the elastic constants"], "in_general": "The elastic constants, from strained cells in the ground state's own method, give the speeds and the Debye temperature. Cahill's model gives the conductivity of a glass, and Slack's formula a rough one for the crystal, with no scattering calculated and the anharmonicity guessed from Poisson's ratio. In our test on 51 measured crystals, with r²SCAN's elastic constants, Slack's was typically off by a factor of 2.6, either way. The ground state's own program gives the stresses. Our own scripts fit the elastic constants to them, and apply the published formulas."}, "values": {"longitudinal_sound_speed_of_a_polycrystal_in_km/s": 5.88, "shear_sound_speed_of_a_polycrystal_in_km/s": 3.47, "Debye_mean_of_the_sound_speeds_in_km/s": 3.84, "highest_sound_speed_in_any_direction_in_km/s": 6.17, "lowest_sound_speed_in_any_direction_in_km/s": 3.42, "acoustic_impedance_of_a_polycrystal_in_MRayl": 131.7, "Debye_temperature_from_the_elastic_constants_in_K": 473, "least_lattice_thermal_conductivity_at_300_K_by_Cahill's_model_in_W/(m_K)": 1.06, "lattice_thermal_conductivity_at_300_K_by_Slack's_formula_in_W/(m_K)": null}, "structure": {"cell": {"a": 2.744, "c": 4.33}, "sites": [["Os", "2c", "1/3", "2/3", 0.25]], "relaxed_in": "vdW-DF3-opt2", "starting_structure": "a measured one from the Crystallography Open Database"}, "notes_on_the_results": {"notes": ["Sound, from the elastic constants by VASP's vdW-DF3-opt2: in a polycrystal 5.88 km/s lengthwise and 3.47 in shear, from a bulk modulus of 416 GPa, a shear modulus of 269 GPa and a density of 22.38 g/cm³. Its acoustic impedance is 131.7 MRayl.", "The three waves' speeds in km/s are 5.82, 3.43 and 3.42 along a; 6.17, 3.42 and 3.42 along c. Over all directions they range from 3.42 to 6.17.", "Debye temperature: 473 K, from a mean speed of 3.84 km/s, which is over the single crystal's directions and weights the slowest waves most.", "Cahill's model gives 1.06 W/(m K) at 300 K for the conductivity that its lattice would have as a glass, which is roughly the least that it could have.", "In vdW-DF3-opt2 it is a metal, whose electrons carry and scatter heat, so Slack's estimate is left out."]}, "run_times": {"this_calculation": ["The learned potential PET-OMat, finite-difference Hessian to precondition DFT's relaxation, 4 runs (2 atoms): 1 to 9 s each on 4 vCPUs (AMD EPYC), summing to 20 s.", "VASP, vdW-DF3-opt2 relaxation in a fixed cell for the elastic constants, 4 runs (2 atoms, 17,100 k-points): from 43 s (1 step) to 10 min (2 steps) on 16 vCPUs (AMD EPYC), summing to 18 min.", "Together these used 4.8 vCPU-hours."]}}